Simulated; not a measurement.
{"formula": "CuAu2Zn8", "space_group": "C2/m", "property": "plasma frequency and Fermi velocity", "method": {"name": "r²SCAN", "program": "The DFT code and BoltzTraP2 26.3.1", "known_error": "In our tests on 28 metals, its plasma frequencies missed the measured ones by 13% in the median and were mostly too high, most of all in the magnets Fe and FeSn, at 1.7 and 2.6 times the measured."}, "notes": ["BoltzTraP2 interpolated the bands from 2646 irreducible k-points. The sums over the Fermi surface are at 300 K, without spin–orbit coupling. The plasma frequency is Drude's, unscreened. All electrons are taken to have one mean free path λ, which isn't calculated. Correlations that make electrons heavier are left out."], "caution": "The crystal's structure or ground state is in some doubt; see the notes after the results.", "structure": {"cell": {"a": 17.079, "b": 4.348, "c": 4.633, "beta": 104.86}, "sites": [["Cu", "2a", 0, 0, 0], ["Au", "4i", 0.3327, 0, 0.241], ["Zn", "4i", 0.0757, 0, 0.5385], ["Zn", "4i", 0.1572, 0, 0.095], ["Zn", "4i", 0.2513, 0, 0.6658], ["Zn", "4i", 0.4265, 0, 0.8313]], "relaxed_in": "r²SCAN", "starting_structure": "a calculated one from the Alexandria database"}, "values": {"plasma_frequency_eV": 7.44, "rms_fermi_velocity_1e5_m_per_s": 11.1, "resistivity_times_mean_free_path_1e-16_ohm_m2": 10.5, "lowest_plasma_frequency_eV": 6.46, "highest_plasma_frequency_eV": 8.38, "resistivity_times_mean_free_path_along_best_axis_1e-16_ohm_m2": 8.81, "resistivity_times_mean_free_path_along_worst_axis_1e-16_ohm_m2": 13.7}, "ground_state": {"method": "r²SCAN", "program": "dft", "energy_above_hull_meV_per_atom": 51, "magnetic_order": "none"}, "notes_on_the_results": {"notes": ["The plasma frequency is 8.38 eV along b, 7.36 at 10° from c and 6.46 at 10° from the normal to the bc plane, with a root mean square of 7.44. On their own k-mesh, these sums have 0.26 states per eV and atom at the Fermi level.", "The resistivity times λ is 8.81 × 10⁻¹⁶ Ω m² along b, 10.1 at 6° from c and 13.7 at 6° from the normal to the bc plane, with a harmonic mean of 10.5.", "The remaining notes are on the crystal's structure and ground state.", "The crystal's relaxation moved far from the starting structure."]}, "run_times": {"this_property": ["r²SCAN single point with band energies, 8 runs (11 atoms, 280 k-points): from 13 s (bands at 137 k-points) to 34 s (bands at 1,323 k-points) on 16 vCPUs (AMD EPYC), summing to 3.3 min.", "BoltzTraP2, band interpolation and Boltzmann transport, 4 runs (11 atoms): from 12 s (6 bands, 137 irreducible k-points) to 48 s (7 bands, 2,646 irreducible k-points) on 4 vCPUs (AMD EPYC), summing to 97 s.", "Together these used 60 vCPU-minutes."]}}